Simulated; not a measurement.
{"formula": "La2Ni4Ga3Sn", "space_group": "P-4m2", "property": "optical response and colour of a metal", "method": {"name": "r²SCAN", "program": "dft", "known_error": "In our tests on 21 metals, its reflectance near 633 nm missed the measured one by 4 percentage points in the median, but by 19 to 28 in copper, TiN and AuAl₂, and in an earlier test by 38 in VN."}, "notes": ["The spectrum is that of independent particles, without local fields or spin–orbit coupling. The free electrons' damping isn't calculated, but taken as 0.1 eV. The transitions between bands are smeared by 0.1 eV, and their lifetimes, which would smooth peaks and dips, are left out.", "A reflectance is a flat surface's at normal incidence, and the colour is that of its mirror reflection in daylight. They and ε are means over polarisations. The film is free-standing and has that mean ε, and the sunlight is AM1.5G. The sphere is far smaller than the wavelength, and a value for a range is a mean over photon energy.", "r²SCAN misplaces the f levels of La, so the transitions from or to them are unreliable.", "The lowest plasmon is taken as the first energy at which ε₁ rises through zero with an ε₂ under 2, or under 5 if that zero is sharp. The strongest peak of energy loss can lie far higher. Over 8 eV ε₁ often grazes zero, so the plasmon can be many eV wide, and another zero could have counted. Its energy hasn't been tested against measurement."], "values": {"unscreened_plasma_energy_of_free_electrons_eV": 3.95, "least_unscreened_plasma_energy_over_polarisations_eV": 2.86, "polarisation_of_plasmon_and_onset": "across c", "lowest_plasmon_eV": 13.29, "interband_onset_eV": null, "reflectance_percent": {"450 nm": 46, "550 nm": 54, "633 nm": 58, "650 nm": 60}, "permittivity_at_633_nm": {"ε1": -6.2, "ε2": 15}, "interband_ε2": {"0.5 eV": 88, "0.75 eV": 58, "1 eV": 38, "1.25 eV": 22, "1.5 eV": 20, "2 eV": 15, "3 eV": 9.3, "5 eV": 6.7}, "plasmonic_quality_−ε1/ε2_at_633_nm": 0.4, "colour_CIELAB": {"L*": 78, "a*": 2, "b*": 8, "C*": 9}, "sunlight_absorbed_by_an_opaque_piece_percent": 39, "daylight_through_a_10_nm_film_percent": 33, "width_of_hyperbolic_range_eV": 0.0, "absorption_of_a_small_sphere_in_water_um2_per_um3": {"400 to 700 nm": 22, "700 to 1350 nm": 5.7}, "mean_interband_ε2_from_800_to_2500_nm": 42}, "structure": {"cell": {"a": 4.298, "c": 9.777}, "sites": [["La", "2g", 0, 0.5, 0.2376], ["Ni", "1a", 0, 0, 0], ["Ni", "1b", 0.5, 0.5, 0], ["Ni", "2g", 0, 0.5, 0.6395], ["Ga", "1c", 0.5, 0.5, 0.5], ["Ga", "2g", 0, 0.5, 0.886], ["Sn", "1d", 0, 0, 0.5]], "relaxed_in": "r²SCAN", "starting_structure": "a calculated one from the Alexandria database"}, "ground_state": {"method": "r²SCAN", "program": "dft", "energy_above_hull_meV_per_atom": 24, "magnetic_order": "none"}, "notes_on_the_results": {"notes": ["The free electrons' plasma energy is 3.95 eV (4.4 across c and 2.9 along c). The plasmon is given for light polarised across c, where the crystal conducts best. That polarisation's ε₁ first rises through zero at 3.27 eV, but with an ε₂ of 7.1 that is too damped to count as a plasmon. The lowest zero that is sharp, or has little loss, is the plasmon at 13.29 eV.", "Up to 8 eV, the mean ε₂ of the transitions between bands has a local peak of 12 at 4.2 eV. For light polarised across c, the ε₂ of the transitions between bands is already over 1 at 0.3 eV, the lowest energy that is looked at, so no onset is given. A clear window, in which it stays under 1 just above the plasmon, is looked for only where the plasmon lies under 5 eV.", "At 633 nm, depending on the polarisation, it reflects 61% across c and 54% along c, a contrast of 6 points by the unrounded values.", "Between 0.5 and 5 eV, a small sphere of it in water absorbs with its most prominent peak at 3.20 eV, where its cross-section for each volume is 36 μm² per μm³ and ε is −0.69 + 7.4i for the polarisation that absorbs most. By 5 eV that cross-section has risen further, to 79. The sphere's plasmon needs ε₁ near −3.5 and a small ε₂.", "From 2.35 eV to 3.26 eV, ε₁ is negative for one polarisation and positive for another, and that is the widest of several such stretches. But to count as hyperbolic it has to be larger in size than ε₂ in both, and no such range is 0.05 eV wide. Within that stretch it comes nearest at 3.12 eV, where ε is −1.3 + 7.8i across c and 1.7 + 10i along c."]}, "run_times": {"this_property": ["r²SCAN single point with independent-particle optics (10 atoms, 294 k-points, 147-point k-mesh for the optics, 176 bands, k·p interpolation between the k-points): 2.2 min on 4 vCPUs (AMD EPYC)."]}}